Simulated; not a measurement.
{"material": "amorphous P₀.₈Ti₀.₂O₂.₄ on 4H-SiC", "family": "amorphous insulators on GaN and silicon carbide", "design": {"channel": "4H-SiC", "host": "P", "guest": "Ti", "share": 0.2, "nitrogen": 0}, "what": "band alignment of amorphous P₀.₈Ti₀.₂O₂.₄ on 4H-SiC(0001)", "method": "The line-up is the mean of 10 stacks in r²SCAN, and the insulator's edges are the median of 6 vibrating cells in dielectric-dependent PBE0. All were quenched with the learned potential PET-MAD. The channel's edges are HSE06's, with spin–orbit coupling. The code is our DFT code, but for the channel's lattice and spin–orbit shift and the permittivity, which are VASP's. The interfaces are abrupt, with no interlayer. A stack has a gap if r²SCAN gives it over 0.3 eV at its one k-point. The others are averaged in, and the barriers are unsound if they are the majority. The optical permittivity is from r²SCAN in VASP.", "check_against_measurements": {"summary": "Barriers for holes were compared with 18 photoemission values from three groups, mostly of simple oxides on GaN. A change of insulator within one group's values was 0.63 eV off, against 1.03 eV for predicting no change, but among the metal oxides alone it was hardly better than predicting no change. Barriers for electrons failed the same check (1.6 eV off, no better than no change), and oxynitrides, the interface's own dipole and the other properties are unchecked.", "properties": {"barrier for holes": {"bar": "missed, with an error in a change of 0.63 eV, where 0.5 was allowed and predicting no change gives 1.03", "least_change_taken_as_resolved": "0.65 eV"}}, "failed": {"barrier for electrons": "an error in a change of 1.63 eV, against a bar of 0.50 and 1.60 for predicting no change"}}, "known_limit": "Against 12 measured cases on GaN and SiC, ten of this method's conduction edges were within about 0.8 eV, as often high as low. MgO's was about 3 eV too low, and that of an oxide of Al and Ti 1.5 eV too high. So a change in the barrier for electrons between insulators was no better than predicting none.", "caveats": ["By our own rule, a cell is partly crystallised if its cations' strongest Bragg peak is over half a perfect crystal's. Glassy ones have 0.15 to 0.4 of it, and some lie between.", "The hybrid's gaps of these glasses can miss those of real films by about 2 eV either way. Silica's is 9.9 eV against a measured 8.9 (Afanas'ev and Stesmans, 2000), and MgO's barriers on GaN are 2.3 eV for holes and 0.1 for electrons, against a measured 1.2 and 2.8 (Supardan and colleagues, 2019)."], "percent_of_stacks_with_a_gap": 70.0, "channel_gap_ev": 3.137, "values": {"electron_barrier_ev": 2.639, "hole_barrier_ev": 0.764, "insulator_gap_ev": 6.54, "density_g_cm3": 2.097, "optical_permittivity": 2.366}, "standard_errors_of_sampling": {"electron_barrier_ev": 0.342, "hole_barrier_ev": 0.294, "insulator_gap_ev": 0.272, "density_g_cm3": 0.043, "optical_permittivity": 0.049}, "partly_crystallised_but_counted_with_the_rest": {"stacks": "0 of 10", "cells_of_the_glass": "0 of 6"}, "definitions": "The barrier for holes is the channel's valence edge less the insulator's, and that for electrons is the insulator's conduction edge less the channel's. By our own rule, the glass's valence edge passes over one filled level for every 20 anions, which in oxides usually puts it 0.2 to 0.7 eV under the highest, and with nitrogen can put it further. Its conduction edge passes over up to as many empty levels that are spread over fewer than ten atoms.", "run_times": ["r²SCAN and HSE06 on the channel's crystal in our DFT code (8 atoms): 8 s on 16 vCPUs (Intel Xeon).", "melt, quench and vibrations of the glass with PET-MAD, 6 runs (102 atoms): 965 to 1,821 s each on 4 vCPUs (AMD EPYC, Intel Xeon).", "r²SCAN relaxation of the glass in our DFT code, 6 runs (102 atoms): 288 to 1,166 s each on 16 vCPUs (AMD EPYC, Intel Xeon).", "levels of the glass in our DFT code, once with HSE06 and twice with dielectric-dependent PBE0, 6 runs (102 atoms): 188 to 646 s each on 16 vCPUs (AMD EPYC, Intel Xeon).", "melt and quench of the insulator on the channel with PET-MAD, 10 runs (282 atoms): 1,175 to 1,915 s each on 16 vCPUs (AMD EPYC).", "r²SCAN relaxation of the stack in our DFT code, 10 runs (378 atoms): 286 to 850 s each on 16 vCPUs (AMD EPYC, Intel Xeon)."]}